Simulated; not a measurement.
{"material": "amorphous Hf₆₀Ti₄₀ oxide", "family": "amorphous high-κ oxides", "design": {"base": "Hf", "second": "Ti", "second_percent": 40, "third": null, "third_percent": 0, "fourth": null, "fourth_percent": 0, "nitrogen": 0}, "nominal_atomic_percent": {"Hf": 20.0, "O": 66.67, "Ti": 13.33}, "method": "One cell of this glass, which learned potentials quenched from the melt and DFT then relaxed. One cell's values scatter about the glass's. Springs kept the hot anions from pairing. So fast a quench leaves more disorder than a real glass has, and the composition may really crystallise or unmix. VASP then calculated the cells in r²SCAN+rVV10 at one k-point, without spin. A learned potential proposes how the ions follow a strain or a field, and directions in which it slides are pinned. That can leave one cell's modulus a fifth too high. The moduli are Voigt's averages, an upper bound. Neighbours are counted within 1.32 times the cation's usual distance to its three nearest anions, and their means are over the cations. The mean bond length averages each kind of bond's median. The formation energy is from the elements' crystals and molecules, with no correction. The electrons' responses are plain r²SCAN's. The spectrum is of independent electrons on a finer mesh, with the empty bands raised by HSE06's shift. Tauc's line is fitted where α is 30,000 to 200,000 per cm, and no gap is given where it ends well below the cells' lowest transitions. The index is at 633 nm, from ε∞ in a finite field, with that spectrum's dispersion.", "check_against_measurements": {"summary": "Against measurements on dense films and bulk glasses of oxides and oxynitrides, this method's mean error, and its root-mean-square error in a change, were: density 1% low and 5% (45 cases); Young's modulus 18% low and 21% (29 cases); index 1% high and 3% (34 cases); dielectric constant κ 3% low and 37% (76 cases); Tauc gap 13% low and 23% (31 cases, and 1 with no value). Over amorphous materials of all sorts, they were 1% high and 2% for 50 bond lengths, and 1% high and 13% for 53 coordination numbers. No formation energy or thermal conductivity was compared.", "properties": {"density": {"bar": "met", "least_change_taken_as_resolved": "12%"}, "Young's modulus": {"bar": "missed, with an error in a change of 21% (23% among films), against a bar of 11% and 64% for predicting no change", "least_change_taken_as_resolved": "26%"}, "refractive index": {"bar": "missed, with an error in a change of 4.1% among films, against a bar of 3.5% and 19% for predicting no change", "least_change_taken_as_resolved": "7%"}, "dielectric constant κ": {"bar": "missed, with an error in a change of 37% (45% among films), against a bar of 15% and 90% for predicting no change", "least_change_taken_as_resolved": "57%"}, "Tauc gap": {"bar": "missed, with an error in a change of 23%, against a bar of 9% and 39% for predicting no change", "least_change_taken_as_resolved": "26%"}, "mean bond length": {"bar": "missed, with an error in a change of 2.7% among films, against a bar of 2% and 22% for predicting no change", "least_change_taken_as_resolved": "4%"}, "mean coordination number": {"bar": "missed, with an error in a change of 13% (15% among films), against a bar of 10% and 69% for predicting no change", "least_change_taken_as_resolved": "17%"}}}, "atoms_in_the_cell": {"Hf": 20, "O": 66, "Ti": 13}, "density_g_per_cm3": 7.347, "youngs_modulus_gpa": 138.596, "mean_coordination": 6.091, "mean_bond_length_angstrom": 2.039, "formation_energy_ev_per_atom": -3.563, "bulk_modulus_gpa": 137.946, "shear_modulus_gpa": 52.004, "failures": [], "structure_from_the_learned_potential": {"cubic_cell_side_angstrom": 10.616, "positions_angstrom": {"Hf": [[7.656, 2.55, 4.317], [2.981, 4.94, 1.272], [10.43, 1.532, 7.245], [7.035, 5.348, 6.07], [4.549, 2.506, 8.473], [8.885, 1.705, 1.525], [7.781, 3.051, 9.237], [0.754, 7.166, 2.229], [8.353, 7.646, 2.684], [10.464, 5.422, 7.096], [3.409, 0.657, 5.849], [9.084, 6.829, 10.115], [4.891, 7.992, 6.015], [9.394, 9.888, 9.173], [5.749, 5.644, 9.117], [0.512, 3.722, 9.568], [2.338, 0.294, 9.285], [9.303, 8.366, 6.293], [5.393, 1.885, 0.963], [10.258, 4.568, 3.904]], "O": [[1.264, 2.105, 8.679], [6.116, 3.814, 5.021], [10.572, 8.665, 10.499], [4.983, 9.98, 4.503], [10.382, 5.628, 9.189], [3.442, 2.692, 6.742], [2.07, 6.702, 0.732], [10.321, 0.57, 2.654], [6.223, 2.768, 2.724], [3.799, 0.577, 7.888], [1.662, 4.716, 7.965], [9.488, 3.105, 10.564], [7.682, 0.72, 3.089], [6.997, 4.326, 7.783], [0.812, 4.689, 5.508], [4.311, 4.558, 8.035], [5.826, 6.643, 7.304], [4.396, 8.206, 1.627], [9.648, 6.403, 3.773], [3.342, 4.327, 4.789], [9.798, 1.677, 5.195], [4.16, 5.736, 10.477], [3.178, 9.129, 6.463], [7.909, 8.263, 0.604], [9.153, 3.166, 2.892], [4.274, 1.846, 4.461], [1.906, 9.016, 1.991], [7.311, 1.923, 0.336], [1.477, 1.151, 6.023], [9.041, 8.044, 8.42], [1.55, 2.094, 3.262], [3.739, 1.734, 10.196], [8.772, 1.356, 8.532], [6.081, 6.756, 4.794], [6.34, 1.742, 8.106], [10.054, 8.714, 2.471], [2.916, 9.056, 9.777], [3.924, 7.8, 4.09], [8.957, 10.235, 7.011], [6.919, 6.217, 2.332], [8.631, 4.194, 5.169], [1.503, 7.361, 4.157], [1.482, 0.665, 0.559], [1.707, 3.52, 0.591], [0.553, 10.413, 8.33], [7.59, 5.53, 9.93], [9.833, 3.512, 7.777], [0.524, 7.437, 6.666], [9.75, 6.363, 1.312], [5.718, 3.474, 9.986], [8.214, 8.747, 4.614], [9.436, 0.199, 0.351], [3.86, 3.144, 1.937], [5.389, 7.747, 9.761], [7.086, 1.019, 5.556], [2.332, 10.174, 4.287], [3.716, 0.575, 2.102], [6.332, 9.378, 6.582], [8.724, 6.387, 6.491], [6.558, 8.717, 2.869], [5.708, 10.537, 0.649], [1.511, 5.249, 2.856], [4.192, 5.608, 2.817], [3.258, 6.428, 6.099], [7.239, 9.916, 9.083], [0.145, 9.541, 5.269]], "Ti": [[6.859, 10.08, 4.26], [3.001, 4.493, 6.744], [1.635, 8.516, 5.585], [3.472, 9.568, 2.915], [4.704, 3.37, 3.815], [3.633, 7.697, 0.054], [2.936, 6.081, 4.266], [0.263, 9.886, 1.247], [2.354, 1.889, 1.71], [7.163, 0.222, 7.332], [5.525, 7.083, 2.954], [0.501, 0.738, 4.323], [6.433, 9.127, 10.505]]}}, "structure_relaxed_by_dft": {"cubic_cell_side_angstrom": 10.586, "positions_angstrom": {"Hf": [[7.681, 2.539, 4.317], [2.976, 4.924, 1.272], [10.388, 1.526, 7.227], [7.012, 5.329, 6.049], [4.525, 2.5, 8.439], [8.862, 1.726, 1.502], [7.765, 3.049, 9.214], [0.748, 7.158, 2.228], [8.33, 7.607, 2.681], [10.424, 5.397, 7.078], [3.405, 0.66, 5.819], [9.049, 6.801, 10.08], [4.875, 7.954, 6.006], [9.356, 9.86, 9.156], [5.724, 5.613, 9.091], [0.527, 3.718, 9.541], [2.322, 0.302, 9.253], [9.264, 8.334, 6.28], [5.38, 1.896, 0.949], [10.264, 4.546, 3.891]], "O": [[1.265, 2.096, 8.651], [6.14, 3.792, 4.994], [10.536, 8.625, 10.484], [4.959, 9.944, 4.483], [10.355, 5.613, 9.156], [3.418, 2.672, 6.701], [2.063, 6.684, 0.735], [10.3, 0.584, 2.652], [6.233, 2.757, 2.701], [3.78, 0.578, 7.86], [1.651, 4.687, 7.957], [9.469, 3.095, 10.54], [7.669, 0.722, 3.062], [6.967, 4.308, 7.756], [0.865, 4.689, 5.502], [4.296, 4.54, 7.986], [5.808, 6.619, 7.284], [4.371, 8.18, 1.612], [9.653, 6.391, 3.767], [3.37, 4.319, 4.768], [9.744, 1.682, 5.182], [4.122, 5.703, 10.421], [3.171, 9.11, 6.437], [7.891, 8.235, 0.599], [9.151, 3.17, 2.882], [4.288, 1.836, 4.441], [1.894, 8.995, 1.998], [7.288, 1.91, 0.315], [1.459, 1.148, 6.006], [9.009, 8.013, 8.394], [1.542, 2.121, 3.266], [3.717, 1.73, 10.163], [8.749, 1.34, 8.522], [6.07, 6.74, 4.775], [6.32, 1.743, 8.079], [10.009, 8.701, 2.476], [2.897, 9.03, 9.738], [3.909, 7.769, 4.071], [8.918, 10.202, 6.993], [6.897, 6.18, 2.321], [8.649, 4.192, 5.171], [1.495, 7.35, 4.159], [1.476, 0.665, 0.563], [1.699, 3.507, 0.6], [0.543, 10.374, 8.306], [7.576, 5.479, 9.898], [9.793, 3.492, 7.768], [0.516, 7.403, 6.659], [9.71, 6.353, 1.318], [5.685, 3.469, 9.951], [8.167, 8.728, 4.606], [9.413, 0.202, 0.354], [3.858, 3.139, 1.932], [5.376, 7.705, 9.739], [7.07, 1.006, 5.529], [2.318, 10.163, 4.276], [3.701, 0.576, 2.104], [6.277, 9.355, 6.593], [8.692, 6.368, 6.467], [6.533, 8.694, 2.834], [5.671, 10.511, 0.644], [1.516, 5.238, 2.851], [4.186, 5.59, 2.806], [3.249, 6.414, 6.087], [7.212, 9.88, 9.066], [0.127, 9.512, 5.257]], "Ti": [[6.836, 10.061, 4.216], [2.974, 4.466, 6.708], [1.619, 8.493, 5.593], [3.473, 9.543, 2.907], [4.722, 3.36, 3.79], [3.611, 7.669, 0.036], [2.924, 6.065, 4.258], [0.253, 9.859, 1.25], [2.338, 1.888, 1.71], [7.128, 0.22, 7.313], [5.504, 7.061, 2.93], [0.497, 0.733, 4.315], [6.407, 9.096, 10.485]]}}, "run_times": ["melt and quench on the learned potential PET-MAD-S 1.6, 6 runs (99 to 102 atoms): 3,367 to 4,366 s each on 4 vCPUs (Intel Xeon).", "r²SCAN+rVV10 relaxation in VASP, 6 runs (99 to 102 atoms): 346 to 2,647 s each on 16 vCPUs (AMD EPYC, Intel Xeon).", "r²SCAN response to a field in VASP, 4 runs (99 to 102 atoms): 944 to 1,844 s each on 16 vCPUs (AMD EPYC, Intel Xeon).", "r²SCAN+rVV10 force constants in VASP, 4 runs (99 to 102 atoms): 697 to 1,982 s each on 16 vCPUs (AMD EPYC, Intel Xeon).", "r²SCAN+rVV10 elastic constants in VASP, 6 runs (99 to 102 atoms): 1,072 to 3,913 s each on 16 vCPUs (AMD EPYC, Intel Xeon).", "HSE06 levels in VASP, 4 runs (99 to 102 atoms): 209 to 369 s each on 16 vCPUs (AMD EPYC, Intel Xeon).", "r²SCAN optical spectrum in VASP, 4 runs (99 to 102 atoms): 543 to 974 s each on 16 vCPUs (AMD EPYC, Intel Xeon)."]}